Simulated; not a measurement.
{"reaction": "InH2(SiH3) → InH2 + SiH3", "what": "Loss of SiH3 from dihydrido(silyl)indium as a radical, in the gas", "ligands": {"SiH3": "silyl"}, "about": "Each species is calculated as one uncharged molecule in vacuum, in its lowest form found, whatever its form in a real solid, liquid or vapour. Molecules are chosen to fill series, and some have never been made.", "series": ["Loss of SiH3 from MH2(SiH3) as a radical, in the gas", "Loss of X from InH2X as a radical, in the gas", "Loss of SiH3 from In(SiH3)Z2 as a radical, in the gas"], "method": {"program": "The DFT code, in Gaussian basis sets, with all electrons and scalar relativity (X2C).", "structures": "Shapes, conformers and spins were searched with the learned potential OrbMol-v2. The lowest few of each spin were then relaxed in PBE0-D3(BJ), which also gave the harmonic vibrations. That used x2c-TZVPPall on C and H, and the energies' basis on other atoms.", "energies": "Single points on those structures, each with a search for lower electronic states, in x2c-TZVPPall (quadruple zeta from K on) with added diffuse functions, and with no counterpoise correction. Open shells are unrestricted, and so is a singlet where that lowers it. Each species has the spin that is lowest in ωB97M-V, which is the main method. ωB97M(2) is a double hybrid.", "CCSD(T)": "On restricted Hartree–Fock orbitals, in x2c-TZVPPall, plus MP2's change on going to x2c-QZVPPall with added diffuse functions. Hf to Hg instead have cc-pwCVTZ-PP and cc-pwCVQZ-PP, with core potentials. The valence is correlated, with any shells just under it, and the rest is frozen. It isn't extrapolated to a complete basis.", "thermal_terms": "An ideal gas at 1 bar, of rigid rotors with PBE0-D3(BJ)'s unscaled harmonic vibrations. The entropy of modes under about 100 cm⁻¹ is damped by Grimme's formula. Only one conformer counts, so entropies and free energies of floppy molecules are rough. All the methods share these terms, and the spin–orbit shift.", "charges_and_bond_orders": "Intrinsic charges and spin populations come from the DFT code's own form of intrinsic atomic orbitals, and bond orders are Wiberg–Mayer indices in similar orbitals.", "spin_orbit_coupling": "Its shift is that of self-consistent two-component PBE0, in a triple-zeta basis with spin–orbit core potentials on heavy atoms. A light degenerate radical has its first-order lowering instead, and a free F, Cl or Br atom has its hydride's shift plus that lowering (an atom's from the DFT code's built-in PBE atom)."}, "check_against_measurements": "This reaction counts as unchecked, as the check had too few cases like it. On 36 measured main-group bond enthalpies (nearly all to H, halogens or alkyls, and none of them to Ga or In), ωB97M-V is off by a mean of 10 kJ/mol (3.1%), and passes the marks that were set beforehand.", "check_of_the_search": "Of 139 random reactions that were searched again, with 2.5 times the effort and other random starts, 0 of 263 species and 2 of 32 saddles came out over 4 kJ/mol lower. The largest fall in a barrier was 41 kJ/mol (13%). The reaction enthalpies moved by a mean of 0.1 kJ/mol (0.04%). That leaves out 1 whose repeat hadn't ended.", "products_less_reactants": {"enthalpy_at_298_K_kJ_per_mol": {"ωB97M-V": 266.2, "PBE0-D3(BJ)": 255.3, "r²SCAN-D4": 242.7, "ωB97M(2)": 264.5, "CCSD(T)": 261.0}, "agreement": "The 5 values agree on its sign. They span 24 kJ/mol, or 9% of ωB97M-V's.", "its_parts_kJ_per_mol": {"ωB97M-V electronic energy": 276.7, "spin–orbit shift": 0.0, "PBE0-D3(BJ) zero-point energy": -13.7, "heating to 298 K": 3.2}, "PBE0-D3(BJ)_entropy_at_298_K_J_per_mol_K": 135, "ωB97M-V_Gibbs_energy_at_1_bar_kJ_per_mol": {"298 K": 226, "500 K": 198, "700 K": 171}, "D3(BJ)_dispersion's_part_of_PBE0's_value_kJ_per_mol": 4.7}, "the_broken_bond_in_PBE0-D3(BJ)": {"ligand": "SiH3", "distances_Å": {"In–Si": 2.576}, "bond_order": 0.97, "relaxed_force_constant_N_per_m": 119, "ligand's_intrinsic_charge_e": -0.12, "ligand's_Bader_charge_e": -0.15, "electronic_energy_to_part_the_unrelaxed_fragments_kJ_per_mol": 268, "their_relaxation_afterwards_kJ_per_mol": {"the rest": -1, "the ligand": -3}}, "ceilings_on_the_rate": {"method": "A rough ceiling, as no path was searched: the equilibrium constant, times the rate at which the two products would rejoin if every collision of hard spheres 5 Å across did so, and at most kT/h. A barrier to rejoining, a change of spin or the need to line up makes the real rate lower, perhaps by powers of ten. It's the forward rate alone, in the high-pressure limit, so a small molecule at a reactor's pressure can be far slower, and a surface far faster. The rates aren't checked against measurements, and an error of 10 kJ/mol changes one 8-fold at 300 °C. The methods share their entropies, whose error can be tenfold too, and isn't in the spread.", "200 °C": {"log10_of_the_rate_per_s": {"ωB97M-V": -12.4, "PBE0-D3(BJ)": -11.2, "r²SCAN-D4": -9.8, "ωB97M(2)": -12.2, "CCSD(T)": -11.8}, "spread_across_methods_in_powers_of_ten": 2.6, "in_ωB97M-V": {"set_by": "the products' parting", "ΔH_kJ_per_mol": 265, "log10_of_the_prefactor_of_exp(−ΔH/RT)_per_s": 16.8}}, "300 °C": {"log10_of_the_rate_per_s": {"ωB97M-V": -7.3, "PBE0-D3(BJ)": -6.3, "r²SCAN-D4": -5.2, "ωB97M(2)": -7.2, "CCSD(T)": -6.8}, "spread_across_methods_in_powers_of_ten": 2.1, "in_ωB97M-V": {"set_by": "the products' parting", "ΔH_kJ_per_mol": 264, "log10_of_the_prefactor_of_exp(−ΔH/RT)_per_s": 16.7}}, "400 °C": {"log10_of_the_rate_per_s": {"ωB97M-V": -3.8, "PBE0-D3(BJ)": -2.9, "r²SCAN-D4": -1.9, "ωB97M(2)": -3.6, "CCSD(T)": -3.3}, "spread_across_methods_in_powers_of_ten": 1.8, "in_ωB97M-V": {"set_by": "the products' parting", "ΔH_kJ_per_mol": 262, "log10_of_the_prefactor_of_exp(−ΔH/RT)_per_s": 16.6}}}, "species": [{"species": "InH2(SiH3)", "name": "dihydrido(silyl)indium", "formula": "H5InSi", "spin": "singlet", "starts_relaxed": {"by the learned potential": 24, "by DFT, until clearly higher": 3}, "in_PBE0-D3(BJ)": {"bonds_to_the_centre": [{"ligand": "H", "count": 2, "distances_Å": {"In–H": 1.731}, "bond_order": 0.93, "relaxed_force_constant_N_per_m": 184, "ligand's_intrinsic_charge_e": -0.18}, {"ligand": "SiH3", "count": 1, "distances_Å": {"In–Si": 2.576}, "bond_order": 0.97, "relaxed_force_constant_N_per_m": 119, "ligand's_intrinsic_charge_e": -0.12}], "angles_degrees": {"H–In–H": [118], "H–In–Si": [120, 122]}, "centre's_charge_e": {"intrinsic": 0.48, "Bader": 0.88}, "dipole_moment_D": 0.09, "highest_filled_level_eV": -7.37, "orbital_gap_eV": 5.22, "zero_point_energy_kJ_per_mol": 92.6, "entropy_at_298_K_J_per_mol_K": 317, "strongest_harmonic_infrared_bands_[cm⁻¹,km/mol]": [[609, 306], [852, 222], [1792, 521], [2188, 69], [2206, 183]], "atoms_Å": "In 0.000 0.000 0.000; H -0.956 1.439 -0.105; H 1.293 -0.034 1.149; Si -0.533 -2.030 -1.494; H 0.596 -2.993 -1.590; H -1.701 -2.763 -0.928; H -0.899 -1.613 -2.875"}}, {"species": "InH2", "name": "indium dihydride", "formula": "H2In", "spin": "doublet", "⟨S²⟩_in_ωB97M-V": 0.753, "starts_relaxed": {"by the learned potential": 8, "by DFT, until clearly higher": 3}, "in_PBE0-D3(BJ)": {"bonds_to_the_centre": [{"ligand": "H", "count": 2, "distances_Å": {"In–H": 1.758}, "bond_order": 0.94, "relaxed_force_constant_N_per_m": 160, "ligand's_intrinsic_charge_e": -0.17}], "angles_degrees": {"H–In–H": [121]}, "centre's_charge_e": {"intrinsic": 0.35, "Bader": 0.72}, "centre's_intrinsic_spin_population": 0.8, "dipole_moment_D": 0.42, "highest_filled_level_eV": -5.42, "orbital_gap_eV": 2.86, "zero_point_energy_kJ_per_mol": 23.4, "entropy_at_298_K_J_per_mol_K": 234, "strongest_harmonic_infrared_bands_[cm⁻¹,km/mol]": [[605, 144], [1625, 130], [1686, 473]], "atoms_Å": "In 0.000 0.000 0.000; H 0.752 0.451 -1.524; H 0.871 -0.969 1.181"}}, {"species": "SiH3", "name": "silyl radical", "formula": "H3Si", "smiles": "[SiH3]", "spin": "doublet", "⟨S²⟩_in_ωB97M-V": 0.751}], "run_times": ["search over shapes, conformers and spins, with the learned potential OrbMol-v2, 3 runs (3 to 7 atoms): 9 to 18 s each on 4 vCPUs (AMD EPYC).", "PBE0-D3(BJ) relaxations and vibrations, in the DFT code, 3 runs (3 to 7 atoms): 9 to 136 s each on 4 vCPUs (AMD EPYC).", "single points in four functionals, with PBE0's charges and bond orders, in the DFT code, 3 runs (3 to 7 atoms): 11 to 43 s each on 4 vCPUs (AMD EPYC).", "PBE0 single points without and with spin–orbit coupling, in the DFT code, 3 runs (3 to 7 atoms): 4 to 9 s each on 4 vCPUs (AMD EPYC).", "CCSD(T) in a triple-zeta basis, and MP2 in a quadruple-zeta one, in the DFT code (7 atoms): 14 s on 8 vCPUs (AMD EPYC).", "CCSD(T) in a triple-zeta basis, and MP2 in a quadruple-zeta one, in the DFT code, 2 runs (3 to 4 atoms): 4 to 17 s each on 4 vCPUs (AMD EPYC).", "PBE0-D3(BJ) single points of the two unrelaxed fragments, in the DFT code (3 atoms): 7 s on 4 vCPUs (AMD EPYC)."]}